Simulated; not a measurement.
{"formula": "MgCdZn2Se4", "space_group": "I-42m", "property": "point defect", "of": {"defect": "Zn on Mg's site"}, "method": {"name": "HSE06 supercell at one k-point, with the atoms held where r²SCAN+rVV10 left them after a search in PBEsol, and corrected for its size", "program": "VASP 6.6.1, with our DFT code for the band gap and the permittivities, and pydefect 0.10.1 for the correction"}, "notes": ["Charges from +2 to −2 were calculated, in a supercell of 48 atoms whose images lie 10.9 Å apart. There, at one mean-value k-point, away from Γ, VASP relaxed 16 defect structures with PBEsol, and then, with r²SCAN+rVV10, the best at each charge that the defect held. A relaxation stops, often at its first step in the second functional, once it is predicted to gain under 4 meV more in the first or 8 meV in the second, and that gain is counted. One that runs out of steps may have up to 50 meV left. The size correction (after Kumagai and Oba) uses a static permittivity of 8.7 to 8.8 by axis.", "VASP then ran HSE06 on one of the defect's structures and on the perfect cell, with the atoms held. Those are the states that were stable in r²SCAN or might become so, and the hybrid hasn't tested any other charge. The valence-band top is the perfect cell's highest level, moved by r²SCAN's step from its k-point to the true top, and the gap of 2.4 eV is HSE06's by our DFT code.", "An electron that might trap itself beside it wasn't sought. Only the nearest neighbours are listed, so longer bonds may be left out.", "The remaining notes are on the crystal's structure and ground state.", "The gap in r²SCAN+rVV10 is typically 20 to 30% too narrow, by our tests."], "caution": "Some of these results are doubtful; see the notes after them.", "values": {"host_band_gap_eV": 2.43, "stable_charges": [0], "transition_levels": []}, "structure": {"cell": {"a": 5.795, "c": 11.774}, "sites": [["Mg", "2a", 0, 0, 0], ["Cd", "2b", 0, 0, 0.5], ["Zn", "4d", 0, 0.5, 0.25], ["Se", "8i", 0.2438, 0.2438, 0.1343]], "relaxed_in": "r²SCAN+rVV10", "starting_structure": "a calculated one from the Alexandria database"}, "ground_state": {"method": "r²SCAN+rVV10", "program": "our DFT code", "energy_above_hull_meV_per_atom": 22, "magnetic_order": "none"}, "notes_on_the_results": {"notes": ["The defect is neutral at every Fermi level, with no level found in the gap. No positive state was found to be stable in the gap. No negative state was found to be stable in the gap.", "Counting from the valence-band top, the study from r²SCAN+rVV10's energies, in the same gap, has no level in the gap.", "At a charge of 0, it has 4 Se at 2.45 Å, where Mg had 4 Se at 2.55 Å.", "HSE06 often makes so wide a gap too narrow, by a few tenths of an eV or, in the widest, by over 2 eV, so levels may lie further from one edge or both than is given, and one just inside the true gap may be missed."], "on_the_method": {"known_error": "This sort of defect wasn't checked systematically, but donors' levels deeper than 0.1 eV were 0.3 eV from measured ones on average, and anion vacancies' 0.5 eV."}}, "run_times": {"this_property": ["Our DFT code, r²SCAN single point, 2 runs (8 atoms): 9 s (75 k-points) and 13 s (200 k-points) on 4 vCPUs (AMD EPYC).", "Our DFT code, r²SCAN single point with band energies, 2 runs (8 atoms, 75 k-points): 9 s (bands at 3 k-points) and 21 s (bands at 49 k-points) on 4 vCPUs (AMD EPYC).", "Our DFT code, HSE06 single point with band energies (8 atoms, 75 k-points, bands at 1 k-point): 51 s on 16 vCPUs (AMD EPYC).", "Our DFT code, r²SCAN single point with band energies (8 atoms, 5×5×5 k-mesh, bands at 4 k-points): 11 s on 4 vCPUs (AMD EPYC).", "Our DFT code, r²SCAN DFPT Γ-point phonons, permittivity and Born charges with their ground state (8 atoms, 75 k-points, 6×6×6 k-mesh for the density and further k-points of its own for the field's response): 40 s on 16 vCPUs (AMD EPYC).", "pydefect, finite-size charge corrections, 16 runs: 2 to 4 s each on 4 vCPUs (AMD EPYC), summing to 36 s.", "Its runs, timed or not, include those on the perfect crystal, and the semilocal search for the defect's structures."]}}